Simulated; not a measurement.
{"formula": "Tl3BeCl5", "space_group": "I4/mcm", "property": "relaxed structure and formation energy", "method": {"name": "r²SCAN+rVV10", "program": "our DFT code"}, "notes": ["A learned potential took the relaxation's first steps, and DFT finished it. No distortion of lower symmetry was looked for, except any that an order of spins or orbitals brings, so the crystal may be unstable against one.", "The values with spin–orbit coupling rest on a further run, with no atom moved. All the others leave it out. In our tests on six compounds, our DFT code and VASP differed by 0.01 eV per atom on average in the coupling's effect on the formation energy.", "The hull is built from a list of measured and predicted phases of these elements, in the same method. Most of those were relaxed by a learned potential and then loosely by DFT, which in a few left the potential's cell as it was.", "Without spin–orbit coupling, which lowers free atoms of Tl, Pb, Bi and Po, the cohesive energy is too high.", "A label such as Tl1 counts that element's sites, in the structure's order.", "The formation energy is relative to hcp Tl, hcp Be and Cl₂ molecules.", "Our list of phases has no other structure of this formula, so none was compared.", "Without spin–orbit coupling, the gap in r²SCAN+rVV10 of a halide of Tl or Pb is typically about 10% too narrow.", "With spin–orbit coupling a gap in r²SCAN+rVV10 is usually too narrow, so it needn't be nearer the real one than the gap without."], "values": {"formation_energy_eV_per_atom": -1.422, "energy_above_hull_meV_per_atom": 0, "cohesive_energy_eV_per_atom": 3.37, "band_gap_eV": 3.9, "gap_is_direct": false, "least_direct_gap_eV": 3.93, "density_g_per_cm3": 5.65, "volume_Å3_per_atom": 26.1, "magnetic_order": "none", "formation_energy_with_spin_orbit_eV_per_atom": -1.36, "band_gap_with_spin_orbit_eV": 3.6, "least_direct_gap_with_spin_orbit_eV": 3.65, "dimensions_of_bonding": 3, "is_polar": false, "nearest_neighbours_Å": {"Be–Cl": 2.03, "Tl–Cl": 3.14}, "neighbours": {"Tl1": "10 Cl (2 at 3.34 and 8 at 3.45 Å)", "Tl2": "8 Cl (2 at 3.14, 2 at 3.20 and 4 at 3.32 Å)", "Be": "4 Cl at 2.03 Å [BeCl₄ tetrahedron]", "Cl1": "6 Tl (4 at 3.14 and 2 at 3.34 Å)", "Cl2": "1 Be at 2.03 Å and 5 Tl (1 at 3.20, 2 at 3.32 and 2 at 3.45 Å)"}, "shortest_distances_of_other_pairs_Å": {"Tl–Tl": 3.84, "Tl–Be": 3.85}, "lowest_mixture_of_other_formulas": [{"formula": "Tl2BeCl4", "space_group": "P2_1/m", "share_of_atoms": 0.778, "formation_energy_eV_per_atom": -1.476, "structure_is_from": "Alexandria"}, {"formula": "TlCl", "space_group": "Pm-3m", "share_of_atoms": 0.222, "formation_energy_eV_per_atom": -1.214, "structure_is_from": "the Materials Project"}], "energy_above_that_mixture_meV_per_atom": -4}, "structure": {"cell": {"a": 8.385, "c": 13.364}, "sites": [["Tl", "4a", 0, 0, 0.25], ["Tl", "8h", 0.1619, 0.6619, 0], ["Be", "4b", 0, 0.5, 0.25], ["Cl", "4c", 0, 0, 0], ["Cl", "16l", 0.1387, 0.6387, 0.3386]], "relaxed_in": "r²SCAN+rVV10", "before_relaxation": {"source": "a calculated one from the Alexandria database", "space_group": "I4/mcm", "cell": {"a": 8.7, "c": 13.588}, "sites": [["Tl", "4a", 0, 0, 0.25], ["Tl", "8h", 0.1667, 0.6667, 0], ["Be", "4b", 0, 0.5, 0.25], ["Cl", "4c", 0, 0, 0], ["Cl", "16l", 0.1337, 0.6337, 0.3383]]}}, "notes_on_the_results": {"notes": ["Through its 10 Cl, Tl1 shares faces with 8 Tl, edges with 4 Tl and 4 Be, and corners with 10 Tl. Through its 8 Cl, Tl2 shares faces with 9 Tl, edges with 2 Be, and corners with 6 Tl and 2 Be. Through its 4 Cl, Be shares edges with 8 Tl, and corners with 4 Tl.", "The relaxed crystal is itself among the listed phases, one from Alexandria.", "No moments survive from a start with parallel spins.", "The band gap is indirect, from the zone-boundary point k = (0, 0, 1) to the zone-boundary point k = (0.5, 0.5, 0). The least direct gap lies at the zone-boundary point k = (0.5, 0.5, 0). Here k is in the reciprocal axes of the conventional cell."], "on_the_method": {"known_error": "On compounds with a large volume per atom in our tests, it missed measured formation enthalpies by 0.06 eV per atom and volumes by 1.7% on average. Its competing phases and elements may have used any of our builds. Put on one zero, their energies agreed within 0.13 meV per atom in nine of ten, but about one magnetic run in fifty ended in another state."}}, "run_times": {"relaxation_and_ground_state": ["The learned potential PET-MAD, first guess at the structure, which DFT may not use (18 atoms): 11 s on 4 vCPUs (AMD EPYC).", "Our DFT code, r²SCAN+rVV10 single point, 2 runs (18 atoms): 7 s (16 k-points) and 11 s (3×3×3 k-mesh, spin-polarised) on 4 vCPUs (AMD EPYC).", "Our DFT code, r²SCAN+rVV10 relaxation, 2 runs (18 atoms): 8 s (5×5×5 k-mesh, 2 steps) and 12 s (3×3×3 k-mesh, 7 steps) on 16 vCPUs (Intel Xeon).", "Our DFT code, r²SCAN+rVV10 single point with band energies, 2 runs (18 atoms, 3×3×3 k-mesh): 8 s (bands at 37 k-points) and 9 s (bands at 30 k-points) on 16 vCPUs (Intel Xeon).", "Our DFT code, r²SCAN+rVV10 single point with band energies (18 atoms, 3×3×3 k-mesh, bands at 6 k-points): 7 s on 4 vCPUs (AMD EPYC).", "Our DFT code, r²SCAN+rVV10+SOC single point with band energies, 2 runs (18 atoms, 16 k-points): 13 s (bands at 10 k-points) and 41 s (with a search for the band edges over many further k-points) on 16 vCPUs (Intel Xeon).", "Together these used 27 vCPU-minutes."]}}